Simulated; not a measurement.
{"formula": "TlY(BO3)2", "space_group": "R-3", "property": "spin–orbit splittings at the band edges", "method": {"name": "r²SCAN with spin–orbit coupling", "program": "dft", "known_error": "In our tests on 11 semiconductors with no atom heavier than tellurium, r²SCAN's split-off energies were typically 5% under the measured ones (in Carrier and Wei, arXiv:cond-mat/0403409), while its gaps are usually too narrow, and its spin splittings have had only one test against measurement (Sakano et al., arXiv:1205.3005)."}, "notes": ["The bands, and so the gap, were made self-consistent with spin–orbit coupling, with no atom moved.", "The crystal has an inversion, which with time reversal keeps every level twofold, so no band's spins are split.", "Coordinates of k are in the reciprocal axes of the conventional cell.", "The remaining notes are on the crystal's structure and ground state.", "The gap in r²SCAN is typically 20 to 30% too narrow, by our tests."], "values": {"r²SCAN_gap_without_the_coupling_eV": 2.85, "r²SCAN_gap_with_the_coupling_eV": 2.85, "valence_top_at": "zone-boundary point k = (0.5, 0, 0.5)", "conduction_bottom_at": "Γ", "valence_spin_splitting_meV": 0, "valence_spin_splitting_coefficient_α_eV_Å": 0, "conduction_spin_splitting_meV": 0, "conduction_spin_splitting_coefficient_α_eV_Å": 0}, "structure": {"cell": {"a": 4.979, "c": 16.375}, "sites": [["Tl", "3a", 0, 0, 0], ["Y", "3b", 0, 0, 0.5], ["B", "6c", 0, 0, 0.253], ["O", "18f", 0.0037, 0.2784, 0.2512]], "relaxed_in": "r²SCAN", "starting_structure": "a calculated one, made by putting other elements into a structure from the Materials Project or the Crystallography Open Database and relaxing it with the learned potential PET-OMat"}, "ground_state": {"method": "r²SCAN", "program": "dft", "energy_above_hull_meV_per_atom": 13, "magnetic_order": "none"}, "notes_on_the_results": {"notes": ["Without the coupling, neither edge is a threefold level that lies clear of the other bands, so no split-off energy is given."]}, "run_times": {"this_property": ["r²SCAN+SOC single point with band energies (10 atoms, 81 k-points, with a search for the band edges over many further k-points): 9 s on 16 vCPUs (Intel Xeon)."]}}